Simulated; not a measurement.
{"series": "IrH(PF3)3*, on the clean faces of conductors", "what_changes": "the face", "about": "These values are gathered from the members' own records, and the series may have further members that aren't given here. A pair of members is compared in the methods that have both. The methods disagree on it if two put it in opposite orders, each by more than any stated margin, and it's otherwise too close to tell if one is within that margin. Signs are counted likewise. A percentage is null where the mean size is within the margin. Agreement between methods doesn't show that they're right.", "quantities": [{"quantity": "the energy of Ir(solid) + 9 HF(g) + 3 PH3(g) → IrH(PF3)3* + 8.5 H2(g), in eV", "methods_and_checks": ["Plane-wave PAW DFT. rev-vdW-DF2 made the structures and vibrations, from starts that learned potentials proposed, and r²SCAN+rVV10, optB88-vdW and RPBE are single points on those structures. optB88-vdW is close kin to rev-vdW-DF2, so their agreement shows little, and RPBE has no dispersion, so it binds large fragments too weakly. A star marks what is adsorbed. Each fragment is alone in its cell on a clean face, where a film that grows is crowded and rough. Energies are electronic, with no zero-point energy unless they say so. Against 9 binding energies of H, O and small molecules on Ru, Rh and Ir, derived from measurements, the mean absolute error was 0.33 eV (29% of the mean size) in rev-vdW-DF2, 0.49 (43%) in r²SCAN+rVV10, 0.33 (29%) in optB88-vdW and 0.29 (25%) in RPBE. In rev-vdW-DF2, all of them were too strong. RPBE's error is mostly that of NH₃ and two alkanes, which it binds too weakly or not at all. In rev-vdW-DF2, 7 differences between them of over 0.2 eV (0.61 on average) were 25% off, and 100% had the right sign. So rev-vdW-DF2 missed our pass mark (0.2 eV and 25%, with differences under 50% off and 85% right in sign). Trends between faces are barely tested. No measured case had a halogen, a precursor or a large ligand, or was on Mo or a compound. In all 26 whole reactions that were checked against tabulated enthalpies (of metal halides, carbonyls and RuO₄), all four methods put the way from the gaseous precursor to the film too far uphill, by a mean 1.6 to 1.9 eV a molecule (47% to 57% of the mean size). Their spread doesn't show this error, and how it's shared among the steps is unknown."], "members": [{"member": "Ir(111)", "rev-vdW-DF2": -8.22, "r²SCAN+rVV10": -9.6, "optB88-vdW": -8.71, "RPBE": -5.21}, {"member": "IrAl(110)", "rev-vdW-DF2": -8.06, "r²SCAN+rVV10": -9.27, "optB88-vdW": -8.5, "RPBE": -5.2}, {"member": "IrSi(011)", "rev-vdW-DF2": -7.72, "r²SCAN+rVV10": -8.96, "optB88-vdW": -8.14, "RPBE": -5.1}], "agreement": {"margin": 0.05, "all methods but RPBE": {"on_each_member's_sign": {"agree": 3, "disagree": 0}, "on_each_pair's_order": {"agree": 3, "disagree": 0}}, "all methods": {"on_each_member's_sign": {"agree": 3, "disagree": 0}, "on_each_pair's_order": {"agree": 2, "disagree": 0, "too_close_to_tell": 1}}, "r²SCAN+rVV10 against rev-vdW-DF2": {"on_each_member's_sign": {"agree": 3, "disagree": 0}, "on_each_pair's_order": {"agree": 3, "disagree": 0}, "mean_difference": -1.28, "mean_absolute_difference_as_percent_of_the_mean_size": 16.0, "mean_absolute_difference_in_changes_between_members_as_percent_of_their_mean_size": 34.0}, "optB88-vdW against rev-vdW-DF2": {"on_each_member's_sign": {"agree": 3, "disagree": 0}, "on_each_pair's_order": {"agree": 3, "disagree": 0}, "mean_difference": -0.45, "mean_absolute_difference_as_percent_of_the_mean_size": 5.6, "mean_absolute_difference_in_changes_between_members_as_percent_of_their_mean_size": 14.0}, "RPBE against rev-vdW-DF2": {"on_each_member's_sign": {"agree": 3, "disagree": 0}, "on_each_pair's_order": {"agree": 2, "disagree": 0, "too_close_to_tell": 1}, "mean_difference": 2.83, "mean_absolute_difference_as_percent_of_the_mean_size": 35.4, "mean_absolute_difference_in_changes_between_members_as_percent_of_their_mean_size": 78.0}}}]}